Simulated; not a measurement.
{"formula": "Mg3V2O8", "space_group": "Cmce", "property": "large polarons", "method": {"name": "r²SCAN, by Fröhlich's model and Feynman's solution of it, from the band masses, the Born charges and the vibrations at Γ", "program": "dft", "known_error": "In our tests on six simple semiconductors and halides, the electrons' coupling lay within 20% of the value that follows from measurements in five (listed by Devreese, arXiv:cond-mat/0004497) and was half of it in CuCl (whose measured phonon we took from memory), and holes, edges of d or f bands and compounds of Pb, Bi or Po weren't tested."}, "notes": ["Masses are in electron masses, at the polar phonons' energy from each band edge, and α is the Fröhlich coupling. The model leaves out short-range forces, which can trap a carrier whatever its α.", "Here k is in the reciprocal vectors of the cell that is given.", "The remaining notes are on the crystal's structure and ground state.", "In our tests on thirteen oxides of pentavalent V, the gap in r²SCAN was from 13% narrower than the measured one to 30% wider, and more often wider."], "caution": "Some of these results are doubtful; see the notes after them.", "values": {"electron_frohlich_coupling": 6.08, "electron_polaron_binding_meV": null, "electron_polaron_mass_m_e": null, "hole_frohlich_coupling": 4.5, "hole_polaron_binding_meV": 390, "hole_polaron_mass_m_e": 15, "mean_longitudinal_polar_phonon_meV": 81}, "structure": {"cell": {"a": 6.031, "b": 11.438, "c": 8.29}, "sites": [["Mg", "4a", 0, 0, 0], ["Mg", "8e", 0.25, 0.1357, 0.25], ["V", "8f", 0, 0.1203, 0.6198], ["O", "8f", 0, 0.0025, 0.2459], ["O", "8f", 0, 0.2481, 0.7264], ["O", "16g", 0.2286, 0.1176, 0.5011]], "relaxed_in": "r²SCAN", "starting_structure": "a calculated one from the Materials Project"}, "ground_state": {"method": "r²SCAN", "program": "dft", "energy_above_hull_meV_per_atom": 0, "magnetic_order": "none"}, "notes_on_the_results": {"notes": ["ε∞ is 3.56 and ε₀ is 8.96, and 1/ε∞ − 1/ε₀, as a mean over directions, is 0.169. The longitudinal polar modes that screen most lie between 53 and 119 meV.", "Electrons, at a point near k = (0.17, 1, 0): the conductivity mass is 8.7, and α uses ⟨√m⟩² = 7.4. Summed over the polar modes, α is 6.08, and with a mean phonon of 81 meV the length √(ħ/2mω) is 2.5 Å. The polaron is bound by 551 meV, and its mass is 75. With the band's anisotropy, the coupling adds to the polaron's mass, to first order, as α = 6.88 would in a round band. By direction and band, the masses run from about 3.0 to 13 or more, so one mass stands for them only roughly. The polaron's binding and mass count as no value, since so strongly coupled a carrier may well trap itself and hop, which a large polaron's model doesn't describe. Many carriers would lie further from the edge than the band was followed, so the conductivity mass and the polaron's mass are rough.", "Holes, at the zone-boundary point k = (0, 1, 0): the conductivity mass is 4.7, and α uses ⟨√m⟩² = 4.0. Summed over the polar modes, α is 4.50, and with a mean phonon of 81 meV the length √(ħ/2mω) is 3.4 Å. The polaron is bound by 390 meV, and its mass is 15. So heavy a carrier, with so short a length, may really be a small polaron, which this model doesn't describe.", "Each band within 0.12 eV of an edge is calculated out to 0.4 Å⁻¹ from it, and interpolated smoothly between the calculated directions. The conductivity mass is from the carriers' mean squared speed in those bands, by Boltzmann's weights. Their kT is set to two fifths of the phonons' energy, so that a parabolic band's current would be carried at that energy.", "For the coupling and the range of masses, a band is taken as a parabola in each direction, which understates α and the polaron's mass where it flattens further out. Where it doesn't reach the phonons' energy, the parabola is fitted where it comes nearest to that, and is rough. In the coupling, a split-off band counts by its Boltzmann factor at 300 K, or is left out if it's over 0.04 eV away and flat in some direction. A polaron's mass is the conductivity mass times the factor that Feynman's whole solution gives for the ellipsoid that best fits its band.", "The remaining notes are on the crystal's structure and ground state.", "Learned potentials relaxed some other structures of this formula and put them higher, and DFT didn't calculate them, so one may still be lower."]}, "run_times": {"this_property": ["r²SCAN DFPT Γ-point phonons, permittivity and Born charges with their ground state (26 atoms, 45 k-points): 20 min on 16 vCPUs (AMD EPYC).", "r²SCAN single point with band energies, 2 runs (26 atoms, 45 k-points): 6 s (bands at 56 k-points) and 23 s (bands at 99 k-points) on 16 vCPUs (AMD EPYC).", "r²SCAN single point with band energies (26 atoms, 45 k-points, bands at 1 k-point): 21 s on 4 vCPUs (Intel Xeon).", "Together these used 5.5 vCPU-hours."]}}